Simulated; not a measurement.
{"formula": "SrMgCr(PO4)2", "space_group": "P-1", "property": "altermagnetism and spin splitting", "method": {"name": "r²SCAN+U (U = 1 eV on Cr)", "program": "dft", "known_error": "Its classing of a given order agreed with a second analysis for all 137 antiferromagnets in our tests, so it is as sure as the calculated order and structure."}, "notes": ["The remaining notes are on the crystal's structure and ground state.", "In our tests on oxides, the gap in r²SCAN with a U missed measured ones by 0.5 eV on average, and was about as often too wide as too narrow.", "r²SCAN+U can choose the wrong magnetic order, or give one to a crystal that really has none."], "values": {"is_altermagnet": false, "largest_spin_moment_within_a_sphere_μB": 3.04}, "structure": {"cell": {"a": 5.649, "b": 6.592, "c": 9.251, "alpha": 109.32, "beta": 102.17, "gamma": 98.69}, "sites": [["Sr", "2i", 0.2341, 0.2033, 0.4415], ["Mg", "2i", 0.5052, 0.4187, 0.1485], ["Cr", "2i", 0.1392, 0.8537, 0.0441], ["P", "2i", 0.1165, 0.5781, 0.2614], ["P", "2i", 0.3402, 0.0246, 0.7951], ["O", "2i", 0.121, 0.9311, 0.8486], ["O", "2i", 0.1303, 0.411, 0.0997], ["O", "2i", 0.1352, 0.4777, 0.7043], ["O", "2i", 0.1593, 0.8086, 0.2539], ["O", "2i", 0.2488, 0.9895, 0.6208], ["O", "2i", 0.3407, 0.5581, 0.3797], ["O", "2i", 0.4544, 0.1069, 0.1773], ["O", "2i", 0.4554, 0.2731, 0.904]], "relaxed_in": "r²SCAN+U (U = 1 eV on Cr)", "starting_structure": "a calculated one from the Materials Project"}, "ground_state": {"method": "r²SCAN+U", "program": "dft", "energy_above_hull_meV_per_atom": 30, "magnetic_order": "antiferromagnetic"}, "notes_on_the_results": {"notes": ["In the calculated order, spins are opposed in all of the Cr–Cr pairs at 2.88 Å. The real crystal's pattern can be another.", "It isn't an altermagnet, since an inversion takes one spin's atoms to the other's, which makes the two spins' bands the same at every k-point. None of the orders that were searched is one."]}}